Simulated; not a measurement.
{"formula": "Au3Al", "space_group": "C2/m", "property": "electric field gradients and quadrupole couplings", "method": {"name": "r²SCAN", "program": "dft", "known_error": "These runs use's own PAW data, which differ from the ground state's."}, "notes": ["The gradients are for atoms at rest. Vzz is the tensor's principal value of largest size. A coupling is the size of eQVzz/h, for the isotope's tabulated quadrupole moment Q (Stone, IAEA, INDC(NDS)-0833, 2021). A site's number counts its element's sites in the structure's order.", "Spin–orbit coupling is left out, which can move the gradients at and beside Au. In our tests it moved some heavy elements' by next to nothing, and Bi's in Bi₂Se₃ by over half."], "caution": "Some of these results are doubtful; see the notes after them.", "structure": {"cell": {"a": 9.835, "b": 3.333, "c": 4.444, "beta": 111.61}, "sites": [["Au", "2a", 0, 0, 0], ["Au", "4i", 0.2181, 0, 0.7222], ["Al", "2d", 0, 0.5, 0.5]], "relaxed_in": "r²SCAN", "starting_structure": "a calculated one from the Alexandria database"}, "values": {"sites": {"Au1": {"Vzz_1e21_V_per_m2": -15.7, "asymmetry": 0.37, "Vzz_axis": "towards a neighbouring Au", "isotope": "197Au", "quadrupole_coupling_size_MHz": 208, "highest_NQR_line_MHz": 107}, "Au2": {"Vzz_1e21_V_per_m2": -12.1, "asymmetry": 0.24, "Vzz_axis": "at 78° to its shortest bond (to Al)", "isotope": "197Au", "quadrupole_coupling_size_MHz": 161, "highest_NQR_line_MHz": 81.1}, "Al": {"Vzz_1e21_V_per_m2": 1.16, "asymmetry": 0.45, "isotope": "27Al", "quadrupole_coupling_size_MHz": 4.12, "highest_NQR_line_MHz": 1.19}}}, "ground_state": {"method": "r²SCAN", "program": "dft", "energy_above_hull_meV_per_atom": 38, "magnetic_order": "none"}, "notes_on_the_results": {"notes": ["By Löwdin's projections in the DFT code, Au1's d orbitals hold 9.69 electrons, and dxy + dx²−y² − (dxz + dyz)/2 − dz² is +0.01, with z along the axis of Vzz; Au2's d orbitals hold 9.69 electrons, and dxy + dx²−y² − (dxz + dyz)/2 − dz² is −0.02, with z along the axis of Vzz. These counts move charge from anions to cations, so they compare only between sites with like neighbours, and to about 0.03 electron. A positive imbalance makes Vzz more positive, but uneven p orbitals, which aren't counted, often outweigh it.", "The gradient at Au1 and Au2 is less sure than the known error says. Those of linear gold(I) were 11 to 38% too small, and those of square-planar gold(III) up to 1.9 mm/s off, most of all where the measured one is near zero.", "At Al, a coarser mesh of k-points may change the gradient by up to a quarter, or by 0.04 × 10²¹ V/m² where it is small.", "The remaining notes are on the crystal's structure and ground state.", "Another structure of this formula, one built by analogy with a form of Ag₃Al, in space group R3, lies 9 meV per atom below the crystal."]}, "run_times": {"this_property": ["r²SCAN single point with electric field gradients (4 atoms, 15,552 k-points): 49 s on 16 vCPUs (Intel Xeon).", "r²SCAN single point with electric field gradients on a coarser k-mesh as a check (4 atoms, 6,400 k-points): 67 s on 4 vCPUs (Intel Xeon).", "r²SCAN single point (4 atoms, 3,456 k-points): 16 s on 16 vCPUs (AMD EPYC).", "Together these used 22 vCPU-minutes."]}}